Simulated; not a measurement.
{"material": "amorphous Hf₆₇Si₂₅La₈ oxide", "family": "amorphous high-κ oxides", "design": {"base": "Hf", "second": "La", "second_percent": 8, "third": "Si", "third_percent": 25, "fourth": null, "fourth_percent": 0, "nitrogen": 0}, "nominal_atomic_percent": {"Hf": 22.64, "La": 2.7, "O": 66.22, "Si": 8.45}, "method": "The learned potential PET-MAD-S 1.6 cooled 6 melts of about 100 atoms (starting temperature 4100 to 4500 K) at 91 to 99 K/ps, with its pressure corrected to DFT's, to 45% of their starting temperature, and then to 300 K in a few ps. r²SCAN+rVV10 then relaxed each glass's atoms and volume at 0 K. Springs kept the hot anions from pairing. So fast a quench leaves more disorder than a real glass has, and the composition may really crystallise or unmix. VASP then calculated the cells in r²SCAN+rVV10 at one k-point, without spin. A cell counts as relaxed if no force is over 0.15 eV/Å. A learned potential proposes how the ions follow a strain or a field, and directions in which it slides are pinned. That can leave one cell's modulus a fifth too high. The moduli are Voigt's averages, an upper bound. Neighbours are counted within 1.32 times the cation's usual distance to its three nearest anions, and their means are over the cations. The mean bond length averages each kind of bond's median. The formation energy is from the elements' crystals and molecules, whose runs had their own cutoff and k-meshes, with no correction. The electrons' responses are plain r²SCAN's. The spectrum is of independent electrons on a finer mesh, with the empty bands raised by HSE06's shift. Tauc's line is fitted where α is 30,000 to 200,000 per cm, and no gap is given where it ends well below the cells' lowest transitions. The index is at 633 nm, from ε∞ in a finite field, with that spectrum's dispersion.", "check_against_measurements": {"summary": "Against measurements on dense films and bulk glasses of oxides and oxynitrides, this method's mean error, and its root-mean-square error in a change, were: density 1% low and 5% (45 cases); Young's modulus 18% low and 21% (29 cases); index 1% high and 3% (34 cases); dielectric constant κ 3% low and 37% (76 cases); Tauc gap 13% low and 23% (31 cases, and 1 with no value). Over amorphous materials of all sorts, they were 1% high and 2% for 50 bond lengths, and 1% high and 13% for 53 coordination numbers. No formation energy or thermal conductivity was compared.", "properties": {"density": {"bar": "met", "least_change_taken_as_resolved": "12%"}, "Young's modulus": {"bar": "missed, with an error in a change of 21% (23% among films), against a bar of 11% and 64% for predicting no change", "least_change_taken_as_resolved": "26%"}, "refractive index": {"bar": "missed, with an error in a change of 4.1% among films, against a bar of 3.5% and 19% for predicting no change", "least_change_taken_as_resolved": "7%"}, "dielectric constant κ": {"bar": "missed, with an error in a change of 37% (45% among films), against a bar of 15% and 90% for predicting no change", "least_change_taken_as_resolved": "57%"}, "Tauc gap": {"bar": "missed, with an error in a change of 23%, against a bar of 9% and 39% for predicting no change", "least_change_taken_as_resolved": "26%"}, "mean bond length": {"bar": "missed, with an error in a change of 2.7% among films, against a bar of 2% and 22% for predicting no change", "least_change_taken_as_resolved": "4%"}, "mean coordination number": {"bar": "missed, with an error in a change of 13% (15% among films), against a bar of 10% and 69% for predicting no change", "least_change_taken_as_resolved": "17%"}}}, "density_g_per_cm3": {"mean": 7.326, "standard_error": 0.076, "cells": 6}, "youngs_modulus_gpa": {"mean": 115.088, "standard_error": 4.057, "cells": 5}, "refractive_index": {"mean": 1.941, "standard_error": 0.01, "cells": 4}, "static_dielectric_constant": {"mean": 15.253, "standard_error": 0.854, "cells": 4}, "tauc_gap_ev": {"mean": 5.829, "standard_error": 0.049, "cells": 4}, "mean_coordination": {"mean": 5.778, "standard_error": 0.057, "cells": 6}, "mean_bond_length_angstrom": {"mean": 2.058, "standard_error": 0.01, "cells": 6}, "formation_energy_ev_per_atom": {"mean": -3.523, "standard_error": 0.009, "cells": 6}, "reuss_lower_bound_on_youngs_modulus_gpa": 101.677, "neighbours": {"Hf": {"O": {"number": 6.221, "median_distance_angstrom": 2.096}}, "La": {"O": {"number": 7.438, "median_distance_angstrom": 2.529}}, "O": {"Hf": {"number": 2.126, "median_distance_angstrom": 2.096}, "La": {"number": 0.299, "median_distance_angstrom": 2.529}, "Si": {"number": 0.523, "median_distance_angstrom": 1.636}}, "Si": {"O": {"number": 4.078, "median_distance_angstrom": 1.636}}}, "spectrum": {"note": "Near and below the gap it includes the defect states that so fast a quench leaves.", "photon_energy_ev": [4.8, 5.3, 5.8, 6.3, 6.8, 7.3, 7.8, 8.3, 8.8], "epsilon_2": [0.0, 0.0, 0.023, 0.31, 1.194, 2.454, 3.612, 4.232, 4.355]}, "notes_on_the_results": {"remarks": ["Cell 3 gave no elastic constants. They came out unstable, which this method's noise can cause.", "HSE06's highest filled and lowest empty levels at Γ, which may be a defect's, lie 5.87, 5.48, 5.40, 5.53 eV apart in the cells. It puts the six levels on each side of the gap 1.19 eV further apart, on average, than r²SCAN does.", "Tauc's line is fitted to the cells' mean r²SCAN spectrum of independent electrons, raised by that much, where α is 30,000 to 200,000 cm⁻¹. α first reaches 10,000 cm⁻¹ at 6.00 eV and 100,000 cm⁻¹ at 6.60 eV.", "The cells' own indices are 1.916, 1.965, 1.943, 1.940, and those cells' mean density is 7.380 g/cm³."]}, "run_times": ["melt and quench on the learned potential PET-MAD-S 1.6 (with VASP's single points, to correct its pressure), 6 runs (98 to 101 atoms): 4,155 to 7,763 s each on 4 vCPUs (AMD EPYC, Intel Xeon).", "r²SCAN+rVV10 relaxation in VASP, 6 runs (98 to 101 atoms): 459 to 1,752 s each on 16 vCPUs (AMD EPYC, Intel Xeon).", "r²SCAN response to a field in VASP, 4 runs (98 to 101 atoms): 1,023 to 2,203 s each on 16 vCPUs (AMD EPYC, Intel Xeon).", "r²SCAN+rVV10 force constants in VASP, 4 runs (98 to 101 atoms): 861 to 1,756 s each on 16 vCPUs (AMD EPYC, Intel Xeon).", "r²SCAN+rVV10 elastic constants in VASP, 5 runs (98 to 101 atoms): 1,393 to 2,506 s each on 16 vCPUs (AMD EPYC).", "HSE06 levels in VASP, 4 runs (98 to 101 atoms): 276 to 369 s each on 16 vCPUs (AMD EPYC, Intel Xeon).", "r²SCAN optical spectrum in VASP, 4 runs (98 to 101 atoms): 641 to 1,029 s each on 16 vCPUs (AMD EPYC).", "r²SCAN+rVV10 elastic constants in VASP, with no result: 1,231 s on 16 vCPUs (AMD EPYC)."]}